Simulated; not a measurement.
{"formula": "Ag2Ti2P2S11", "space_group": "Pnma", "property": "one free layer's structure and bands, and the energy to peel it off the crystal", "method": {"name": "r²SCAN+rVV10, with HSE06 for the gap that is marked so", "program": "dft", "known_error": "In our tests its exfoliation energies lay within the wide scatter of measurements for three crystals and 35% under the one measurement for a fourth, the gaps of 11 monolayers were on average a fifth narrower than tunnelling spectra give on a substrate (which itself narrows them), and the ionisation energies of three dichalcogenides were within 0.15 eV of the usual values on a substrate, so that with the narrow gaps their affinities came out 0.4 to 0.6 eV too large, while wide-gap BN's ionisation energy was 1.5 eV too small. Those tests were all without HSE06."}, "notes": ["X lies along the layer's a, and Y along its b.", "The layer's values leave out spin–orbit coupling.", "The shortest contact between the crystal's layers is S–S.", "The layer was relaxed with about 14 Å of vacuum between its images, keeping its symmetry, and wasn't tested for distortions or unstable vibrations. Its cell is converged to about 0.3% by its stress, with any steps made between relaxations in fixed cells.", "The space group and the ground state are the bulk crystal's, as are the sizes of the errors in the later notes, though their warnings about the method hold for the layer too.", "The remaining notes are on the crystal's structure and ground state.", "r²SCAN+rVV10 puts Cu's and Ag's filled d levels too high, so such a compound's gap is typically 0.6 to 1.1 eV too narrow, and can close."], "caution": "Some of these results are doubtful; see the notes after them.", "values": {"exfoliation_energy_meV_per_Å2": 23.6, "exfoliation_energy_meV_per_atom": 40, "layer_band_gap_eV": 0.88, "layer_gap_is_direct": null, "layer_least_direct_gap_eV": 0.88, "layer_least_direct_gap_at": "a point 0.8 of the way from Γ to Y", "layer_band_gap_hse06_eV": 1.68, "layer_ionisation_energy_eV": 5.74, "layer_electron_affinity_eV": 4.86, "layer_magnetic_order": "none", "layer_thickness_between_outermost_nuclei_Å": 11.29, "layer_strain_when_freed_percent": {"least": -0.4, "greatest": 0.1}, "layer_spacing_in_the_crystal_Å": 12.04, "shortest_contact_between_layers_Å": 3.32}, "structure": {"free_layer": {"layer_group_in_its_standard_setting": "pm2_1b", "cell": {"a": 6.837, "b": 8.461, "gamma": 90.0}, "columns": ["element", "x", "y", "height_Å"], "atoms": [["Ag", 0.5, 0.2094, -1.383], ["Ag", 0.0, 0.5035, -1.349], ["Ag", 0.0, 0.0035, 1.349], ["Ag", 0.5, 0.7094, 1.383], ["Ti", 0.2465, 0.8468, -4.146], ["Ti", 0.7535, 0.8468, -4.146], ["Ti", 0.2465, 0.3468, 4.146], ["Ti", 0.7535, 0.3468, 4.146], ["P", 0.0, 0.1074, -2.394], ["P", 0.5, 0.603, -2.343], ["P", 0.5, 0.103, 2.343], ["P", 0.0, 0.6074, 2.394], ["S", 0.5, 0.8668, -5.647], ["S", 0.0, 0.962, -5.64], ["S", 0.0, 0.7218, -5.621], ["S", 0.2545, 0.5618, -3.459], ["S", 0.7455, 0.5618, -3.459], ["S", 0.2529, 0.1462, -3.442], ["S", 0.7471, 0.1462, -3.442], ["S", 0.5, 0.8476, -2.3], ["S", 0.0, 0.8624, -2.254], ["S", 0.0, 0.2153, -0.596], ["S", 0.5, 0.4964, -0.554], ["S", 0.5, 0.9964, 0.554], ["S", 0.0, 0.7153, 0.596], ["S", 0.0, 0.3624, 2.254], ["S", 0.5, 0.3476, 2.3], ["S", 0.2529, 0.6462, 3.442], ["S", 0.7471, 0.6462, 3.442], ["S", 0.2545, 0.0618, 3.459], ["S", 0.7455, 0.0618, 3.459], ["S", 0.0, 0.2218, 5.621], ["S", 0.0, 0.462, 5.64], ["S", 0.5, 0.3668, 5.647]], "relaxed_in": "r²SCAN+rVV10"}, "bulk_crystal": {"cell": {"a": 8.496, "b": 6.83, "c": 24.084}, "sites": [["Ag", "4c", 0.0997, 0.25, 0.1942], ["Ag", "4c", 0.1082, 0.25, 0.6928], ["Ti", "8d", 0.2446, 0.5044, 0.9218], ["P", "4c", 0.0012, 0.25, 0.847], ["P", "4c", 0.4954, 0.25, 0.1509], ["S", "4c", 0.1404, 0.25, 0.4842], ["S", "4c", 0.2394, 0.25, 0.343], ["S", "4c", 0.2448, 0.25, 0.8453], ["S", "4c", 0.259, 0.25, 0.9848], ["S", "4c", 0.3799, 0.25, 0.4824], ["S", "4c", 0.3872, 0.25, 0.2254], ["S", "4c", 0.3945, 0.25, 0.7272], ["S", "8d", 0.0399, 0.5035, 0.1068], ["S", "8d", 0.043, 0.0037, 0.6075]], "relaxed_in": "r²SCAN+rVV10", "starting_structure": "a calculated one from the Materials Project"}}, "ground_state": {"method": "r²SCAN+rVV10", "program": "dft", "energy_above_hull_meV_per_atom": 0, "magnetic_order": "none"}, "notes_on_the_results": {"notes": ["The layer's gap comes out indirect, with its valence top at a point 0.8 of the way from Γ to Y and its conduction bottom at Γ, but by under 0.1 eV, too little for the method to settle.", "In HSE06, by the DFT code, at the same positions and without spin–orbit coupling, the layer's gap is 1.68 eV, direct or nearly so. The crystal's gap in HSE06 is 1.59 eV."]}, "run_times": {"this_property": ["r²SCAN+rVV10 single point, 8 runs: from 19 s (34 atoms, 20 k-points, cell with vacuum) to 59 s (68 atoms, 40 k-points) on 16 vCPUs (AMD EPYC), summing to 5.3 min.", "r²SCAN+rVV10 relaxation in a fixed cell, 4 runs (34 atoms, 20 k-points, cell with vacuum): from 39 s (6 steps) to 48 s (7 steps) on 16 vCPUs (AMD EPYC), summing to 2.9 min.", "r²SCAN+rVV10 single point with band energies, 3 runs (34 atoms, 20 k-points, cell with vacuum): from 37 s (bands at 14 k-points) to 72 s (bands at 48 k-points) on 16 vCPUs (AMD EPYC), summing to 2.9 min.", "HSE06 single point with band energies, 2 runs (4 k-points): 60 s (34 atoms, bands at 4 k-points, cell with vacuum) and 68 s (68 atoms, bands at 3 k-points) on 32 vCPUs (AMD EPYC).", "Together these used 4.1 vCPU-hours."]}}